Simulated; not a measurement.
{"formula": "YCuW2O8", "space_group": "P-1", "property": "point defect", "of": {"defect": "Mg on Y's site"}, "method": {"name": "r²SCAN supercell at one k-point, searched from several starting structures in PBEsol, relaxed in VASP, given its energies by single points in our DFT code, corrected for its size, and set against HSE06's band edges", "program": "VASP 6.6.1 for the supercells' structures, with our DFT code for their energies, our DFT code for the band edges and the permittivity, and pydefect 0.10.1 for the correction", "known_error": "Twenty-four acceptors' levels were 0.26 eV from measured ones on average, and mostly too deep, and localised holes were up to 0.8 eV too deep; formation energies were 0.5 eV off for Schottky and Frenkel pairs, nearly all in halides, and a like calculation of neutral oxygen vacancies was 0.8 eV off. All those tests but the oxygen vacancies' had VASP's energies for the supercells, and not our DFT code's. The cells weren't relaxed again in our DFT code, which would usually change the energies only slightly. A capture's relaxation and emission peak are more sensitive to that."}, "notes": ["Charges from +1 to −1 were calculated, in a supercell of 72 atoms whose images lie 10.0 Å apart. There, at one mean-value k-point, away from Γ, VASP relaxed eight defect structures with PBEsol, and then, with r²SCAN, the best at each charge that the defect held. A relaxation stops, often at its first step in the second functional, once it is predicted to gain under 4 meV more in the first or 8 meV in the second, and that gain is counted. One that runs out of steps may have up to 50 meV left. The size correction (after Kumagai and Oba) uses a static permittivity of 12 to 23 by axis.", "Only the nearest neighbours are listed, so longer bonds may be left out.", "The remaining notes are on the crystal's structure and ground state.", "A real form can lie above another if it is made at high pressure or temperature. DFT can also misrank two forms, as r²SCAN puts rutile above anatase, and hcp Co above bcc.", "r²SCAN binds monovalent Cu in oxides too weakly against divalent Cu and the metal, by about 0.1 eV for each Cu atom in our test against measurement. So it makes Cu₂O unstable against CuO and Cu, though the real one is stable.", "r²SCAN puts Cu's and Ag's filled d levels too high, so such a compound's gap is typically 0.8 to 1.5 eV too narrow, and can close."], "caution": "Some of these results are doubtful; see the notes after them.", "structure": {"cell": {"a": 4.999, "b": 6.013, "c": 6.038, "alpha": 109.62, "beta": 91.91, "gamma": 113.13}, "sites": [["Y", "1a", 0, 0, 0], ["Cu", "1f", 0.5, 0, 0.5], ["W", "2i", 0.2439, 0.4799, 0.6714], ["O", "2i", 0.007, 0.255, 0.7868], ["O", "2i", 0.0323, 0.6935, 0.6685], ["O", "2i", 0.457, 0.2958, 0.5242], ["O", "2i", 0.4906, 0.2662, 0.0717]], "relaxed_in": "r²SCAN", "starting_structure": "a calculated one from the Materials Project"}, "values": {"host_band_gap_eV": 2.36, "stable_charges": [0, -1], "further_charges_may_be_stable": true, "transition_levels": [{"charges": "0/-1", "above_valence_band_eV": 0.45, "below_conduction_band_eV": 1.92, "kind": "hole localised at the defect"}], "formation_energy_with_fermi_level_at_valence_band_top_eV": {"0": 0.72, "-1": 1.16}, "formation_energy_with_fermi_level_in_mid_gap_eV": -0.02, "growth_for_these_energies": {"favours_the_defect": "most", "chemical_potentials_from_elements_at_0_K_eV": {"Mg": -5.13, "Y": -8.16}, "in_equilibrium_with": ["the phases into which the crystal would decompose, in its place", "elemental Cu", "solid CuO from the Materials Project", "solid WO₃ from the Materials Project", "solid Y₅CuW₈O₃₂ (structure by analogy)", "solid MgWO₄ from the Materials Project"]}, "unpaired_electrons": {"0": 1, "-1": 0}, "capture_of_a_carrier": {"charge_before": 0, "captures": "electron", "zero_phonon_line_eV": 1.91, "relaxation_energy_eV": 0.34, "mean_phonon_energy_meV": 71, "huang_rhys_factor": null, "classical_barrier_to_nonradiative_capture_eV": 1.8, "emission_peak_if_radiative_eV": 1.57, "emission_width_at_300_K_eV": 0.39}}, "ground_state": {"method": "r²SCAN", "program": "our DFT code", "energy_above_hull_meV_per_atom": 21, "magnetic_order": "none"}, "notes_on_the_results": {"notes": ["Aligned by the mean electrostatic potential, HSE06's valence-band top lies 0.74 eV below r²SCAN's, and its conduction-band bottom 0.34 eV above r²SCAN's, whose gap is 1.28 eV with the supercell's settings. These values leave out spin–orbit coupling, which narrows the ground state's gap by 0.03 eV. Unless it is said below, a deep level stays put while those edges move, so its depth changes by that edge's shift.", "The formation energies and levels are from single points in our DFT code with r²SCAN, at the same k-point, on the structures that VASP relaxed: the perfect cell's and the defect's at a charge of −1, and also as the trapped hole distorts it. The elements' energies are our DFT code's too, as the chemical potentials are. The structures, the spins, the orbitals that decide which states count and the relaxation that follows a capture are VASP's. So are r²SCAN's own gap and band edges above, and the energy by which the perfect crystal traps a carrier, which therefore compares only roughly with the energies here. Any other structure's energy is VASP's, plus the two codes' difference at the nearest of those charges.", "At the level (0/−1) the hole is localised on a single Cu (one with 2 O neighbours). Its energy is taken from the orbital that it empties, in the distorted cell with that orbital filled, since r²SCAN would spread it out, and moves with the valence-band top from r²SCAN to HSE06. It isn't known whether the defect can turn positive, since no starting structure put a second hole into the first one's distortion.", "At a charge of −1, it has 6 O at 2.12 to 2.25 Å, where Y had 6 O at 2.27 to 2.30 Å. At a charge of 0 the defect has the localised hole. 69% of its orbital is on one Cu. The Cu's 2 bonds to O, of 1.83 Å, lengthen by 0.04 Å. The angle between those two bonds closes from 172° to 154°.", "These energies put the crystal 21 meV per atom above its competing phases of other formulas, which is within the functional's error, so it is taken as level with them, which narrows the chemical potentials' range or fixes them.", "At a charge of 0 the defect can capture an electron from the conduction-band bottom, which frees 1.91 eV. The atoms then move, by 3.3 amu^½ Å in mass-weighted distance, and give 0.34 eV to phonons, so the emission peaks at 1.57 eV. Of that relaxation, 0.22 eV is the correction for the cell's size, mostly for the ions' polarisation beyond it. The motion and its forces are only those within the cell. By the forces that set off that motion, the phonons' mean energy is 71 meV, and so the Huang–Rhys factor is 4.8. That makes the band 0.37 eV wide at half its height in the cold, and 0.39 eV at 300 K. The two states' parabolas cross 1.8 eV up, which is the classical barrier to capture without light. Any error in HSE06's gap passes into these energies. Stiff modes rule the phonons' mean energy, and far softer ones the atoms' motion, so that Huang–Rhys factor can't be trusted. The electron is taken from its band's edge, though by this method it first traps itself in this crystal, by 0.24 eV, which would lower the zero-phonon line by as much. In our tests in GaN, this method's emission peaks were 0.15 to 0.9 eV too low.", "By this method a hole also traps itself in the perfect crystal, by 0.26 eV, so no more than the rest of its depth binds it to the defect.", "O₂ is taken as no richer than at 1000 K and 1 bar, and all else is at 0 K. With the Fermi level less than 1.20 eV below the conduction-band bottom its energy is below zero, so it would form until it had pushed the Fermi level back.", "The remaining notes are on the crystal's structure and ground state.", "Another structure of this formula, a measured one (COD 2002699) in space group P2/c, lies 6 meV per atom below the crystal."]}, "run_times": {"this_property": ["Our DFT code, r²SCAN single point (12 atoms, 64 k-points): 11 s on 4 vCPUs (Intel Xeon).", "Our DFT code, HSE06 single point with band energies (12 atoms, 120 k-points, bands at 4 k-points): 2.4 min on 16 vCPUs (Intel Xeon).", "Our DFT code, r²SCAN single point with band energies (12 atoms, 150 k-points, bands at 4 k-points): 19 s on 4 vCPUs (Intel Xeon).", "Our DFT code, r²SCAN DFPT Γ-point phonons, permittivity and Born charges with their ground state (12 atoms, 120 k-points, further k-points of its own for the field's response): 53 s on 16 vCPUs (AMD EPYC).", "pydefect, finite-size charge corrections, 13 runs: 2 to 4 s each on 4 vCPUs, summing to 34 s.", "Our DFT code, r²SCAN single point, 3 runs (72 atoms, 1 k-point): from 19 s to 30 s (charged cell) on 4 vCPUs (Intel Xeon), summing to 71 s.", "Our DFT code, r²SCAN single point with band energies (12 atoms, 150 k-points, bands at 16 k-points): 35 s on 4 vCPUs (Intel Xeon).", "Its runs, timed or not, include those on the perfect crystal, and any on an element, but not those behind its hull of competing phases."]}}